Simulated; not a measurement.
{"formula": "CsCdInTe3", "space_group": "C2/c", "property": "relaxed structure and ground state", "method": {"name": "vdW-DF3-opt2", "program": "VASP 6.6.1", "in_general": "The crystal is relaxed with density functional theory in VASP, a plane-wave PAW code, using vdW-DF3-opt2, a nonlocal van der Waals functional, with spin. DFT starts from a learned potential's guess (PET-MAD or PET-OMat) where that lies near the starting structure, and from the starting structure too where the guess goes far. A few collinear magnetic orders are tried wherever a moment survives, and the relaxation keeps the starting symmetry unless such an order lowers it. All this is at 0 K, for perfectly ordered crystals, without zero-point energy, spin–orbit coupling or a Hubbard U. VASP gives the energies, forces and stresses, and our own optimiser moves the atoms and the cell, with the stress corrected for the finite cutoff.", "caveats": ["Spin–orbit coupling, which is left out, may narrow this gap. In our tests on 257 tellurides, pooled over methods from PBE and r²SCAN to hybrids and G₀W₀, it took 0.2 eV off the gap in the median, and up to 0.6."]}, "structure": {"cell": {"a": 12.592, "b": 12.594, "c": 24.53, "beta": 97.41}, "sites": [["Cs", "8f", 0.0823, 0.3118, 0.0764], ["Cs", "8f", 0.1677, 0.062, 0.4237], ["Cd", "4e", 0, 0.4388, 0.25], ["Cd", "4e", 0, 0.9368, 0.25], ["Cd", "8f", 0.2489, 0.3122, 0.7495], ["In", "8f", 0.0327, 0.3118, 0.8781], ["In", "8f", 0.2175, 0.0617, 0.6216], ["Te", "8f", 0.0735, 0.1865, 0.55], ["Te", "8f", 0.0948, 0.0754, 0.1785], ["Te", "8f", 0.1191, 0.4495, 0.6788], ["Te", "8f", 0.1308, 0.3009, 0.3221], ["Te", "8f", 0.1554, 0.1749, 0.8206], ["Te", "8f", 0.1762, 0.4357, 0.9501]], "relaxed_in": "vdW-DF3-opt2", "starting_structure": "a measured one from the Crystallography Open Database", "before_relaxation": {"space_group": "C2/c", "cell": {"a": 12.523, "b": 12.517, "c": 24.441, "beta": 97.38}, "sites": [["Cs", "8f", 0.0813, 0.3122, 0.0762], ["Cs", "8f", 0.1681, 0.0627, 0.4238], ["Cd", "4e", 0, 0.4395, 0.25], ["Cd", "4e", 0, 0.9357, 0.25], ["Cd", "8f", 0.2478, 0.3127, 0.75], ["In", "8f", 0.0321, 0.3124, 0.8782], ["In", "8f", 0.218, 0.0625, 0.6221], ["Te", "8f", 0.0756, 0.1875, 0.552], ["Te", "8f", 0.0979, 0.0718, 0.1795], ["Te", "8f", 0.1172, 0.4477, 0.6793], ["Te", "8f", 0.1331, 0.3033, 0.3205], ["Te", "8f", 0.1525, 0.1774, 0.8206], ["Te", "8f", 0.1746, 0.4374, 0.9479]]}}, "values": {"volume_Å3_per_atom": 40.18, "density_g_per_cm3": 5.12, "formation_energy_eV_per_atom": -0.612, "band_gap_eV": 1.17, "least_direct_gap_eV": 1.17, "magnetic_order": "none"}, "measured": ["Measured at an unlisted temperature: a = 12.523 Å, b = 12.517 Å, c = 24.441 Å and β = 97.38° (Li et al., Chemistry of Materials, 2013; COD 4001777). The relaxed volume is 1.5% larger. In the measured cell, the relaxed fractional coordinates put every atom within 0.07 Å of its measured place."], "notes_on_the_results": {"notes": ["Relaxed CsCdInTe₃: space group C2/c, 48 atoms in the primitive cell, 40.18 Å³ per atom, 5.12 g/cm³", "Neighbours: Cs1 and Cs2 have 8 Te (6 at 3.79 to 3.91 and 2 at 4.46 to 4.54 Å) and 2 Cs at 4.45 to 4.46 Å. Cd1, Cd2 and Cd3 have 4 Te at 2.82 to 2.85 Å [CdTe₄ tetrahedron, angles 103 to 120°]. In1 and In2 have 4 Te at 2.81 to 2.83 Å [InTe₄ tetrahedron, angles 104 to 121°]. Te1 and Te6 have 2 In at 2.83 Å (104° apart) and 4 Cs (2 at 3.79 to 3.80 and 2 at 4.46 to 4.54 Å). Te2, Te3, Te4 and Te5 have 1 In at 2.81 Å, 2 Cd at 2.82 to 2.85 Å and 2 Cs at 3.88 to 3.91 Å.", "Formation energy: −0.612 eV per atom, from bcc Cs (space group Im-3m), hcp Cd (space group P6_3/mmc), tetragonal In (space group I4/mmm) and trigonal Te (space group P3_121).", "Magnetism: no moments survive from a start with parallel spins.", "Band gap (vdW-DF3-opt2): 1.17 eV, direct, at Γ. Spin–orbit coupling, which is left out, may narrow this gap. In our tests on 257 tellurides, pooled over methods from PBE and r²SCAN to hybrids and G₀W₀, it took 0.2 eV off the gap in the median, and up to 0.6."]}, "run_times": {"this_calculation": ["The learned potential PET-MAD, first guess at the structure, which DFT may not use (48 atoms): 14 s on 4 vCPUs (AMD EPYC).", "VASP, vdW-DF3-opt2 single point (48 atoms, 4 k-points, spin-polarised, light settings): 8.7 min on 32 vCPUs (AMD EPYC).", "The learned potential PET-OMat, finite-difference Hessian to precondition DFT's relaxation, 2 runs (48 atoms): 17 to 18 s each on 4 vCPUs (AMD EPYC).", "VASP, vdW-DF3-opt2 relaxation, 2 runs (48 atoms): 43 min (4 k-points, 5 steps) and 77 min (15 k-points, 3 steps) on 32 vCPUs.", "VASP, vdW-DF3-opt2 single point with band energies (48 atoms, 9 k-points, bands at 38 k-points): 2.1 h on 32 vCPUs (Intel Xeon).", "Together these used 135 vCPU-hours."]}}